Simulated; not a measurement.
{"formula": "Ti4CrIn3", "space_group": "P4/mmm", "property": "orbital make-up of the electronic states", "method": {"name": "r²SCAN, with Löwdin's projections of the states", "program": "our DFT code", "known_error": "In our tests on 61 crystals, our DFT code and VASP agreed within 0.05 eV on a centre and 1 point on a share nine times in ten, but another choice of orbitals often changes a share by 10 to 60% of itself, and typically moves a centre by 0.1 eV, or by 0.3 for an early metal's d and 0.7 for a metal's p."}, "notes": ["Our DFT code projects the states on free atoms' orbitals, made orthogonal by Löwdin's method, and our own script averages over energy, so counts and shares are approximate.", "A shell's centre is the mean energy of the middle 80% of its filled states, over all its element's atoms, and its marks are the means around their 10% and 90% points. Its count includes its share of the bonds, so a formally empty shell has one too.", "Energies are from the Fermi level, and states are counted down to −17 eV. A shell may have gaps between its marks, so its centre is a mean and needn't be a level. Weight in a distant band can pull a mark far out, and the centre too.", "Densities of states are of both spins, and are converged to about 5%, except beside narrow peaks and in dips. Those at the Fermi level are averaged over about 0.1 eV, so beside a steep edge they take in its tail.", "The rest of the states lies in shells that aren't named, such as most elements' outer s, or in no orbital, as between the atoms. Most metals' empty p shells aren't projected on, so their neighbours' counts and shares take in part of that weight.", "These states are calculated without spin–orbit coupling, which would split In 5p.", "The remaining notes are on the crystal's structure and ground state.", "r²SCAN puts the magnetic metals Cr, Fe and Co too low in energy beside many of their compounds, so one that has been made can seem unstable, most of all where that element is among its competing phases.", "r²SCAN can give a metal moments that are too large, or that the real one lacks, and can choose the wrong order."], "caution": "The crystal's structure or ground state is in some doubt; see the notes after the results.", "values": {"filled_shells": {"Ti 3d": {"electrons_per_atom": 2.9, "centre_eV": -1.48, "lower_mark_eV": -3.7, "upper_mark_eV": -0.3}, "Cr 3d": {"electrons_per_atom": 5.3, "centre_eV": -1.55, "lower_mark_eV": -2.8, "upper_mark_eV": -0.6}, "In 5s": {"electrons_per_atom": 1.1, "centre_eV": -6.33, "lower_mark_eV": -8.8, "upper_mark_eV": -3.1}, "In 5p": {"electrons_per_atom": 2.5, "centre_eV": -3.1, "lower_mark_eV": -7.0, "upper_mark_eV": -1.0}}, "states_at_the_fermi_level_per_eV_per_atom": 0.57, "mean_states_per_eV_per_atom_in_ranges_from_the_fermi_level": {"−1.5 to 0 eV": 0.95, "−0.3 to 0 eV": 0.61, "0 to 0.3 eV": 0.58, "0 to 1.5 eV": 1.08}, "shares_at_the_fermi_level_percent": {"Ti 3d": 75, "In 5p": 11, "Cr 3d": 9, "In 5s": 1, "the rest": 4}, "states_at_the_fermi_level_per_eV_per_atom_of_its_element": {"Ti 3d": 0.85, "Cr 3d": 0.4, "In 5s": 0.01, "In 5p": 0.16}}, "structure": {"cell": {"a": 3.11, "c": 14.703}, "sites": [["Ti", "2g", 0, 0, 0.0927], ["Ti", "2g", 0, 0, 0.3623], ["Cr", "1c", 0.5, 0.5, 0], ["In", "1d", 0.5, 0.5, 0.5], ["In", "2h", 0.5, 0.5, 0.2291]], "relaxed_in": "r²SCAN", "starting_structure": "a calculated one from the Alexandria database"}, "ground_state": {"method": "r²SCAN", "program": "our DFT code", "energy_above_hull_meV_per_atom": 41, "magnetic_order": "ferrimagnetic", "kind_of_order_is_decided_in_this_method": false}, "notes_on_the_results": {"notes": ["Within 1.5 eV of the Fermi level the density of states, per eV and atom and averaged over about 0.1 eV, is highest (2.04) at +1.45 eV. Within 1.5 eV of the Fermi level it is lowest (0.57) at the Fermi level.", "The remaining notes are on the crystal's structure and ground state.", "The magnetic order is undecided, since the lowest states are too close to rank with confidence."]}, "run_times": {"this_property": ["Our DFT code, r²SCAN single point with density of states, 2 runs (8 atoms, 2,205-point k-mesh for the density of states, spin-polarised): 31 s (363 k-points) and 63 s (1,156 k-points) on 16 vCPUs (AMD EPYC)."]}}